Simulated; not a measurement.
{"formula": "Ba2Zn3Sn4Ge", "space_group": "P-4m2", "property": "plasma frequency and Fermi velocity", "method": {"name": "r²SCAN", "program": "The DFT code and BoltzTraP2 26.3.1", "known_error": "In our tests on 28 metals, its plasma frequencies missed the measured ones by 13% in the median and were mostly too high, most of all in the magnets Fe and FeSn, at 1.7 and 2.6 times the measured."}, "notes": ["BoltzTraP2 interpolated the bands from 1281 irreducible k-points. The sums over the Fermi surface are at 300 K, without spin–orbit coupling. The plasma frequency is Drude's, unscreened. All electrons are taken to have one mean free path λ, which isn't calculated. Correlations that make electrons heavier are left out."], "structure": {"cell": {"a": 4.904, "c": 10.905}, "sites": [["Ba", "2g", 0, 0.5, 0.2436], ["Zn", "1a", 0, 0, 0], ["Zn", "2g", 0, 0.5, 0.6286], ["Sn", "1c", 0.5, 0.5, 0.5], ["Sn", "1d", 0, 0, 0.5], ["Sn", "2g", 0, 0.5, 0.8752], ["Ge", "1b", 0.5, 0.5, 0]], "relaxed_in": "r²SCAN", "starting_structure": "a calculated one from the Alexandria database"}, "values": {"plasma_frequency_eV": 4.74, "rms_fermi_velocity_1e5_m_per_s": 9.62, "resistivity_times_mean_free_path_1e-16_ohm_m2": 24.6, "lowest_plasma_frequency_eV": 0.88, "highest_plasma_frequency_eV": 5.77, "resistivity_times_mean_free_path_along_best_axis_1e-16_ohm_m2": 16.9, "resistivity_times_mean_free_path_along_worst_axis_1e-16_ohm_m2": 246}, "ground_state": {"method": "r²SCAN", "program": "dft", "energy_above_hull_meV_per_atom": 34, "magnetic_order": "none"}, "notes_on_the_results": {"notes": ["The plasma frequency is 5.77 eV in the ab plane and 0.88 along c, with a root mean square of 4.74. On their own k-mesh, these sums have 0.24 states per eV and atom at the Fermi level.", "The resistivity times λ is 16.9 × 10⁻¹⁶ Ω m² in the ab plane and 246 along c, with a harmonic mean of 24.6."]}, "run_times": {"this_property": ["r²SCAN single point with band energies (10 atoms, 192 k-points, bands at 40 k-points): 25 s on 4 vCPUs (AMD EPYC).", "r²SCAN single point with band energies, 8 runs (10 atoms, 192 k-points): from 14 s (bands at 90 k-points) to 58 s (bands at 1,281 k-points) on 16 vCPUs, summing to 3.9 min.", "BoltzTraP2, band interpolation and Boltzmann transport, 5 runs (10 atoms, 6 bands): from 6 s (90 irreducible k-points) to 21 s (1,281 irreducible k-points) on 4 vCPUs (AMD EPYC), summing to 52 s.", "Together these used 68 vCPU-minutes."]}}